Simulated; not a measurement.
{"formula": "ScAl7N8", "space_group": "Cm", "property": "spin–orbit splittings at the band edges", "method": {"name": "r²SCAN with spin–orbit coupling", "program": "dft", "known_error": "In our tests on 11 semiconductors with no atom heavier than tellurium, r²SCAN's split-off energies were typically 5% under the measured ones (in Carrier and Wei, arXiv:cond-mat/0403409), while its gaps are usually too narrow, and its spin splittings have had only one test against measurement (Sakano et al., arXiv:1205.3005)."}, "notes": ["The bands, and so the gap, were made self-consistent with spin–orbit coupling, with no atom moved.", "Coordinates of k are in the reciprocal axes of the conventional cell.", "The remaining notes are on the crystal's structure and ground state.", "The gap in r²SCAN is typically 20 to 30% too narrow, by our tests."], "values": {"r²SCAN_gap_without_the_coupling_eV": 4.65, "r²SCAN_gap_with_the_coupling_eV": 4.64, "valence_top_at": "near k = (0.02, 0.01, 0.13)", "conduction_bottom_at": "Γ", "valence_spin_splitting_meV": 2, "conduction_spin_splitting_meV": 0, "conduction_spin_splitting_coefficient_α_eV_Å": "under 0.05"}, "structure": {"cell": {"a": 10.037, "b": 6.321, "c": 7.426, "beta": 132.42}, "sites": [["Sc", "2a", 0, 0, 0], ["Al", "2a", 0.0914, 0, 0.6677], ["Al", "2a", 0.5068, 0, 0.0055], ["Al", "2a", 0.5827, 0, 0.6645], ["Al", "4b", 0.2544, 0.253, 0.5017], ["Al", "4b", 0.3413, 0.2476, 0.1728], ["N", "2a", 0.2063, 0, 1.0004], ["N", "2a", 0.2828, 0, 0.6683], ["N", "2a", 0.7004, 0, 0.0034], ["N", "2a", 0.762, 0, 0.6476], ["N", "4b", 0.0329, 0.2643, 0.1804], ["N", "4b", 0.4455, 0.2523, 0.5033]], "relaxed_in": "r²SCAN", "starting_structure": "an ordered model of a disordered alloy, made by putting other elements into a structure from the Materials Project or the Crystallography Open Database and relaxing it with the learned potential PET-OMat"}, "ground_state": {"method": "r²SCAN", "program": "dft", "energy_above_hull_meV_per_atom": 84, "magnetic_order": "none"}, "notes_on_the_results": {"notes": ["Without the coupling, neither edge is a threefold level that lies clear of the other bands, so no split-off energy is given.", "Spins at the valence edge: the band's two branches lie 2.3 meV apart. The edge lies 0.163 Å⁻¹ from Γ, where time reversal makes them meet, and 8.0 meV higher than the band there. That is more than the splitting, so the edge has been moved by something else, and no linear coefficient describes it.", "Spins at the conduction edge: the band's two branches lie within 1 meV of each other. Near Γ they have no splitting that is linear in k, or one with a coefficient under 0.05 eV Å."]}, "run_times": {"this_property": ["r²SCAN+SOC single point with band energies (16 atoms, 63 k-points, with a search for the band edges over many further k-points): 22 s on 16 vCPUs (AMD EPYC)."]}}